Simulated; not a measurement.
{"formula": "LuBiO3", "space_group": "R3c", "property": "orbital make-up of the electronic states", "method": {"name": "r²SCAN, with Löwdin's projections of the states", "program": "our DFT code", "known_error": "In our tests on 61 crystals, our DFT code and VASP agreed within 0.05 eV on a centre and 1 point on a share nine times in ten, but another choice of orbitals often changes a share by 10 to 60% of itself, and typically moves a centre by 0.1 eV, or by 0.3 for an early metal's d and 0.7 for a metal's p."}, "notes": ["Our DFT code projects the states on free atoms' orbitals, made orthogonal by Löwdin's method, and our own script averages over energy, so counts and shares are approximate.", "A shell's centre is the mean energy of the middle 80% of its filled states, over all its element's atoms, and its marks are the means around their 10% and 90% points. Its count includes its share of the bonds, so a formally empty shell has one too.", "What a shell has below the lowest energy that is counted, as in the 2s bands of N, O and F, is left out, so its count can be short.", "Energies are from the valence-band top, and states are counted down to −12 eV, or −17 for Bi 6s. A shell may have gaps between its marks, so its centre is a mean and needn't be a level. Weight in a distant band can pull a mark far out, and the centre too.", "The shares of the highest filled and the lowest empty state are means over any states that are degenerate with them. Those within 0.3 eV can differ, since a flatter band nearby can outweigh that state.", "The rest of the states lies in shells that aren't named, such as most elements' outer s, or in no orbital, as between the atoms. Most metals' empty p shells aren't projected on, so their neighbours' counts and shares take in part of that weight.", "The d shell of Lu is wide enough to take in part of the neighbours' states, so its weight in the filled states can be too high.", "r²SCAN puts Lu's filled 4f levels too high, so their centre is too shallow, and their share of the highest filled states can be too high.", "These states are calculated without spin–orbit coupling, which would split Bi 6p and Lu 4f.", "The remaining notes are on the crystal's structure and ground state.", "With spin–orbit coupling a gap in r²SCAN is usually too narrow, so it needn't be nearer the real one than the gap without."], "caution": "The crystal's structure or ground state is in some doubt; see the notes after the results.", "structure": {"cell": {"a": 5.955, "c": 14.895}, "sites": [["Lu", "6a", 0, 0, 0], ["Bi", "6a", 0, 0, 0.2121], ["O", "18b", 0.0369, 0.4258, 0.2755]], "relaxed_in": "r²SCAN", "starting_structure": "a calculated one from the Materials Project"}, "values": {"filled_shells": {"Lu 5d": {"electrons_per_atom": 1.2, "centre_eV": -2.89, "lower_mark_eV": -6.2, "upper_mark_eV": -1.0}, "Lu 4f": {"electrons_per_atom": 14.0, "centre_eV": -1.77, "lower_mark_eV": -2.3, "upper_mark_eV": -1.2}, "Bi 6s": {"electrons_per_atom": 1.7, "centre_eV": -8.03, "lower_mark_eV": -9.6, "upper_mark_eV": -0.7}, "Bi 6p": {"electrons_per_atom": 1.4, "centre_eV": -3.36, "lower_mark_eV": -4.3, "upper_mark_eV": -1.4}, "O 2p": {"electrons_per_atom": 5.0, "centre_eV": -2.18, "lower_mark_eV": -4.0, "upper_mark_eV": -0.5}}, "shares_within_0.3_eV_of_the_valence_band_top_percent": {"O 2p": 75, "Bi 6s": 10, "Lu 4f": 8, "Bi 6p": 3, "Lu 5d": 2, "the rest": 2}, "shares_within_0.3_eV_of_the_conduction_band_bottom_percent": {"Bi 6p": 55, "O 2p": 16, "Lu 5d": 9, "the rest": 20}, "shares_of_the_highest_filled_state_percent": {"O 2p": 77, "Bi 6s": 11, "Lu 4f": 6, "Bi 6p": 2, "Lu 5d": 2, "the rest": 3}, "shares_of_the_lowest_empty_state_percent": {"Bi 6p": 54, "O 2p": 16, "Lu 5d": 9, "the rest": 21}}, "ground_state": {"method": "r²SCAN", "program": "our DFT code", "energy_above_hull_meV_per_atom": 42, "magnetic_order": "none"}, "notes_on_the_results": {"notes": ["The remaining notes are on the crystal's structure and ground state.", "Another structure of this formula, one built by analogy in space group C2/c, lies 11 meV per atom below the crystal.", "Without spin–orbit coupling, a wide gap in r²SCAN of an oxide of Bi is typically within about 10% of the measured edge of absorption."]}, "run_times": {"this_property": ["Our DFT code, r²SCAN single point with density of states (10 atoms, 5×5×5 k-mesh, 12×12×12 k-mesh for the density of states): 16 s on 16 vCPUs (AMD EPYC)."]}}